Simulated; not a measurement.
{"formula": "Y5Zn4In", "space_group": "P4/mmm", "property": "orbital make-up of the electronic states", "method": {"name": "r²SCAN, with Löwdin's projections of the states", "program": "our DFT code", "known_error": "In our tests on 61 crystals, our DFT code and VASP agreed within 0.05 eV on a centre and 1 point on a share nine times in ten, but another choice of orbitals often changes a share by 10 to 60% of itself, and typically moves a centre by 0.1 eV, or by 0.3 for an early metal's d and 0.7 for a metal's p."}, "notes": ["Our DFT code projects the states on free atoms' orbitals, made orthogonal by Löwdin's method, and our own script averages over energy, so counts and shares are approximate.", "A shell's centre is the mean energy of the middle 80% of its filled states, over all its element's atoms, and its marks are the means around their 10% and 90% points. Its count includes its share of the bonds, so a formally empty shell has one too.", "In our tests against measurement (in arXiv:1505.05245 and arXiv:2007.11150), r²SCAN put the d states of Zn and Cd 1.6 to 3.2 eV too high.", "Energies are from the Fermi level, and states are counted down to −17 eV. A shell may have gaps between its marks, so its centre is a mean and needn't be a level. Weight in a distant band can pull a mark far out, and the centre too.", "Densities of states are of both spins, and are converged to about 5%, except beside narrow peaks and in dips. Those at the Fermi level are averaged over about 0.1 eV, so beside a steep edge they take in its tail.", "The rest of the states lies in shells that aren't named, such as most elements' outer s, or in no orbital, as between the atoms. Most metals' empty p shells aren't projected on, so their neighbours' counts and shares take in part of that weight.", "The d shell of Y is wide enough to take in part of the neighbours' states, so its weight in the filled states and at the Fermi level can be too high.", "These states are calculated without spin–orbit coupling, which would split In 5p."], "structure": {"cell": {"a": 3.582, "c": 18.237}, "sites": [["Y", "1a", 0, 0, 0], ["Y", "2g", 0, 0, 0.1942], ["Y", "2g", 0, 0, 0.3875], ["Zn", "2h", 0.5, 0.5, 0.0982], ["Zn", "2h", 0.5, 0.5, 0.2896], ["In", "1d", 0.5, 0.5, 0.5]], "relaxed_in": "r²SCAN", "starting_structure": "a calculated one from the Alexandria database"}, "values": {"filled_shells": {"Y 4d": {"electrons_per_atom": 2.4, "centre_eV": -1.75, "lower_mark_eV": -4.8, "upper_mark_eV": -0.2}, "Zn 3d": {"electrons_per_atom": 9.9, "centre_eV": -7.19, "lower_mark_eV": -7.3, "upper_mark_eV": -7.1}, "In 5s": {"electrons_per_atom": 1.2, "centre_eV": -5.76, "lower_mark_eV": -7.4, "upper_mark_eV": -3.1}, "In 5p": {"electrons_per_atom": 2.4, "centre_eV": -2.03, "lower_mark_eV": -5.2, "upper_mark_eV": -0.5}}, "states_at_the_fermi_level_per_eV_per_atom": 0.84, "mean_states_per_eV_per_atom_in_ranges_from_the_fermi_level": {"−1.5 to 0 eV": 0.67, "−0.3 to 0 eV": 0.72, "0 to 0.3 eV": 0.76, "0 to 1.5 eV": 0.71}, "shares_at_the_fermi_level_percent": {"Y 4d": 79, "In 5p": 3, "Zn 3d": 1, "In 5s": 1, "the rest": 17}, "states_at_the_fermi_level_per_eV_per_atom_of_its_element": {"Y 4d": 1.33, "Zn 3d": 0.023, "In 5s": 0.044, "In 5p": 0.26}}, "ground_state": {"method": "r²SCAN", "program": "our DFT code", "energy_above_hull_meV_per_atom": 9, "magnetic_order": "none"}, "notes_on_the_results": {"notes": ["Within 1.5 eV of the Fermi level the density of states, per eV and atom and averaged over about 0.1 eV, is highest (1.26) at the upper end of that range. Within 1.5 eV of the Fermi level it is lowest (0.32) at +0.75 eV."]}, "run_times": {"this_property": ["Our DFT code, r²SCAN single point with density of states (10 atoms, 300 k-points, 1,296-point k-mesh for the density of states): 23 s on 16 vCPUs (AMD EPYC)."]}}